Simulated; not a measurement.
{"formula": "Cs2LaLuS4", "space_group": "P-3m1", "property": "effective masses", "method": {"name": "r²SCAN+rVV10 without spin–orbit coupling or phonons, as the bare bands' conductivity masses, averaged over each edge's carriers at 300 K", "program": "The DFT code and BoltzTraP2 26.3.1", "known_error": "We have no test on bands as narrow as its holes', whose masses depend strongly on the functional, and whose real carriers often hop as small polarons, while in our tests the electrons' masses of 12 semiconductors were 8% off HSE06's."}, "notes": ["A carrier's mass is the harmonic mean over directions.", "The distance to the next band is the least at one k-point, among the states within 0.1 eV of the edge.", "Spin–orbit coupling splits a degenerate valence top, and can make the holes' density-of-states mass lighter.", "The remaining notes are on the crystal's structure and ground state.", "The gap in r²SCAN+rVV10 is typically 20 to 30% too narrow, by our tests."], "structure": {"cell": {"a": 4.136, "c": 16.044}, "sites": [["Cs", "2d", "1/3", "2/3", 0.2569], ["La", "1a", 0, 0, 0], ["Lu", "1b", 0, 0, 0.5], ["S", "2d", "1/3", "2/3", 0.5858], ["S", "2d", "1/3", "2/3", 0.9]], "relaxed_in": "r²SCAN+rVV10", "starting_structure": "a calculated one from the Open Quantum Materials Database"}, "values": {"electron_mass_mₑ": 0.62, "electron_masses_by_direction_mₑ": {"in the ab plane": 0.56, "along c": 0.79}, "electron_density_of_states_mass_mₑ": 1.4, "effective_density_of_conduction_states_at_300_K_per_cm3": 4.1e+19, "conduction_bottom_at": "M", "distance_to_the_next_conduction_band_eV": 0.4, "hole_mass_mₑ": 3.3, "hole_masses_by_direction_mₑ": {"in the ab plane": 2.6, "along c": 7.0}, "hole_density_of_states_mass_mₑ": 8.6, "effective_density_of_valence_states_at_300_K_per_cm3": 6.3e+20, "valence_top_at": "Γ", "distance_to_the_next_valence_band_eV": 0.0}, "ground_state": {"method": "r²SCAN+rVV10", "program": "dft", "energy_above_hull_meV_per_atom": 28, "magnetic_order": "none"}, "notes_on_the_results": {"notes": ["Two bands meet at the valence top, to within 5 meV."]}, "run_times": {"this_property": ["r²SCAN+rVV10 single point with band energies, 3 runs (8 atoms, 72 k-points): from 7 s (bands at 1 k-point) to 19 s (bands at 36 k-points) on 4 vCPUs (Intel Xeon), summing to 39 s.", "r²SCAN+rVV10 single point with band energies, 4 runs (8 atoms, 72 k-points): from 10 s to 16 s (both of those: bands at 320 k-points) on 16 vCPUs, summing to 49 s.", "BoltzTraP2, band interpolation and Boltzmann transport (8 atoms, 7 bands, 439 irreducible k-points): 29 s on 4 vCPUs (AMD EPYC).", "Together these used 18 vCPU-minutes."]}}